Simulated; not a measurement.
{"material": "amorphous Si₀.₉Zn₀.₁O₁.₉ on InGaP₂", "family": "amorphous insulators on silicon, germanium and other cubic channels", "design": {"channel": "InGaP2", "host": "Si", "guest": "Zn", "share": 0.1, "nitrogen": 0}, "what": "one cell of amorphous Si₀.₉Zn₀.₁O₁.₉", "formula": "Zn4O76Si36", "method": "Quenched from the melt with the learned potential PET-MAD, which also gave the vibrations, and relaxed with its cell in r²SCAN (our DFT code). The gap with vibrations is from one snapshot, so its difference from the gap at rest is noisy. A gap is at Γ. It passes over one filled level for every 20 anions, and up to as many empty ones that are spread over fewer than ten atoms. The optical permittivity is from r²SCAN in VASP.", "check_against_measurements": {"summary": "This method failed its check, against internal photoemission from one group on 12 channels and photoemission from seven groups on silicon. Between channels, a change in the insulator's conduction edge over the channel's valence edge was 0.68 eV off (root mean square), where 0.5 was allowed and predicting no change gives 0.70. A change of insulator was 0.69 eV off for electrons, against 0.64, and 0.87 for holes, against 0.92. Without silica, both were about twice as far off as predicting no change. Against internal photoemission, the conduction edges of insulators other than silica lay 0.5 eV too low on silicon, on average, and 0.5 eV too high on germanium. Barriers for holes were 0.7 eV too high on average, and Al₂O₃'s and HfO₂'s on silicon 0.9 to 2.3 eV too high. Nine of the alloy channels weren't compared, SiGe among them. The channel's gap, which the barrier for electrons subtracts, is unchecked, as are the density, the permittivity and the bonds.", "properties": {}}, "caveats": ["By our own rule, a cell is partly crystallised if its cations' strongest Bragg peak is over half a perfect crystal's. Glassy ones have 0.15 to 0.4 of it, and some lie between.", "The hybrid's gaps of these glasses can miss those of real films by about 2 eV either way. Silica's is 9.9 eV against a measured 8.9 (Afanas'ev and Stesmans, 2000)."], "quench_ps": 13.8, "partly_crystallised": false, "density_g_cm3": 2.216, "optical_permittivity_zz": 2.108, "gap_ev": {"r2scan": 4.996, "hse06": 6.223, "dielectric_dependent_pbe0": 9.314, "dielectric_dependent_pbe0_with_vibrations": 9.093}, "cations": {"Si": {"anions_around": 4.0, "median_bond_angstrom": 1.619}, "Zn": {"anions_around": 3.5, "median_bond_angstrom": 1.938}}, "largest_force_left_ev_angstrom": 0.043, "structure_from_learned_potential": {"lattice_angstrom": [[12.204, 0.0, 0.0], [0.0, 12.204, 0.0], [0.0, 0.0, 12.204]], "sites_fractional": [["O", 0.4962, 0.1154, 0.5701], ["O", 0.4755, 0.0477, 0.7703], ["O", 0.9041, 0.7571, 0.1778], ["O", 0.8392, 0.2511, 0.617], ["Si", 0.1744, 0.5523, 0.8724], ["Si", 0.6782, 0.7958, 0.3655], ["Si", 0.8703, 0.3711, 0.5679], ["Si", 0.9556, 0.2949, 0.3373], ["O", 0.477, 0.2749, 0.434], ["O", 0.1313, 0.4879, 0.7653], ["O", 0.3574, 0.7768, 0.3344], ["Si", 0.6324, 0.762, 0.9852], ["O", 0.7428, 0.8225, 0.4755], ["O", 0.9802, 0.3531, 0.8405], ["Si", 0.8777, 0.976, 0.6748], ["Si", 0.0488, 0.7791, 0.8929], ["Si", 0.4627, 0.564, 0.5127], ["O", 0.4912, 0.673, 0.2045], ["O", 0.2698, 0.7425, 0.6975], ["Si", 0.7965, 0.6779, 0.1745], ["O", 0.254, 0.174, 0.2553], ["Si", 0.4219, 0.6896, 0.0941], ["O", 0.5028, 0.7414, 0.0058], ["Si", 0.743, 0.1622, 0.5984], ["O", 0.4607, 0.9369, 0.2193], ["O", 0.5468, 0.0865, 0.3496], ["Si", 0.3681, 0.338, 0.4791], ["O", 0.8703, 0.3785, 0.0266], ["O", 0.7386, 0.7012, 0.293], ["O", 0.6628, 0.907, 0.295], ["O", 0.6581, 0.1616, 0.7013], ["O", 0.0906, 0.8324, 0.7772], ["O", 0.6674, 0.5349, 0.7385], ["Si", 0.2129, 0.2994, 0.2802], ["O", 0.591, 0.5625, 0.5401], ["O", 0.5265, 0.5319, 0.9093], ["O", 0.2762, 0.2253, 0.7852], ["O", 0.3803, 0.9348, 0.9264], ["O", 0.9073, 0.1778, 0.9354], ["Si", 0.9928, 0.0522, 0.3327], ["Si", 0.6915, 0.0056, 0.0347], ["Si", 0.8389, 0.7626, 0.5489], ["O", 0.6302, 0.047, 0.1442], ["Zn", 0.9283, 0.8542, 0.0546], ["O", 0.6426, 0.8937, 0.9873], ["O", 0.4091, 0.6771, 0.5593], ["O", 0.029, 0.4775, 0.1357], ["O", 0.8251, 0.5492, 0.1607], ["Si", 0.7023, 0.5504, 0.6107], ["O", 0.9388, 0.7351, 0.4694], ["Si", 0.3887, 0.2699, 0.8464], ["Si", 0.9538, 0.2998, 0.9575], ["Zn", 0.3633, 0.0805, 0.9978], ["O", 0.4403, 0.5742, 0.382], ["O", 0.1737, 0.4717, 0.9783], ["O", 0.1563, 0.8967, 0.5809], ["O", 0.4795, 0.6407, 0.7445], ["O", 0.9973, 0.0233, 0.647], ["Si", 0.1951, 0.8531, 0.7], ["Si", 0.3486, 0.8675, 0.2393], ["O", 0.1097, 0.2946, 0.6725], ["Si", 0.2041, 0.0598, 0.2069], ["O", 0.924, 0.1666, 0.3415], ["Si", 0.4607, 0.6928, 0.3315], ["O", 0.1008, 0.8491, 0.9962], ["O", 0.1881, 0.1065, 0.6147], ["O", 0.3304, 0.7906, 0.1244], ["O", 0.9233, 0.3567, 0.4487], ["Si", 0.3976, 0.9437, 0.793], ["O", 0.0739, 0.062, 0.2248], ["O", 0.3716, 0.3924, 0.8951], ["O", 0.0871, 0.3032, 0.3208], ["Si", 0.2209, 0.2242, 0.6632], ["Si", 0.4015, 0.7268, 0.6823], ["O", 0.8658, 0.8472, 0.6495], ["O", 0.6999, 0.0993, 0.9392], ["Si", 0.1022, 0.0183, 0.567], ["O", 0.6762, 0.1908, 0.4861], ["O", 0.303, 0.5851, 0.858], ["O", 0.4782, 0.2609, 0.7464], ["O", 0.3754, 0.5731, 0.0514], ["Si", 0.5485, 0.1659, 0.4575], ["Si", 0.5854, 0.6042, 0.8148], ["Zn", 0.2465, 0.8886, 0.0032], ["Si", 0.1247, 0.4036, 0.0789], ["Si", 0.0455, 0.3928, 0.7327], ["Si", 0.3951, 0.5175, 0.9284], ["O", 0.4266, 0.2014, 0.9503], ["O", 0.0727, 0.0432, 0.4409], ["O", 0.4532, 0.843, 0.7245], ["O", 0.0992, 0.6557, 0.8959], ["Si", 0.5748, 0.9967, 0.2562], ["O", 0.066, 0.2929, 0.0301], ["O", 0.7125, 0.7131, 0.0779], ["Si", 0.9002, 0.4421, 0.1413], ["O", 0.2907, 0.3545, 0.372], ["O", 0.8532, 0.0105, 0.8027], ["O", 0.4025, 0.4504, 0.5417], ["O", 0.2718, 0.9505, 0.7506], ["O", 0.8879, 0.3547, 0.24], ["Si", 0.5264, 0.1465, 0.698], ["O", 0.9553, 0.4351, 0.6465], ["O", 0.9208, 0.7851, 0.915], ["O", 0.7822, 0.6544, 0.602], ["O", 0.7597, 0.442, 0.5632], ["Zn", 0.9344, 0.8029, 0.334], ["O", 0.3035, 0.2722, 0.5723], ["O", 0.2428, 0.0373, 0.0817], ["Si", 0.8306, 0.0744, 0.9145], ["O", 0.7935, 0.0406, 0.5946], ["O", 0.6538, 0.7054, 0.8679], ["O", 0.2181, 0.3688, 0.1661], ["O", 0.5579, 0.753, 0.396], ["O", 0.9141, 0.9518, 0.3158], ["O", 0.251, 0.9495, 0.2693], ["O", 0.8312, 0.9907, 0.0287]]}, "structure_after_r2scan": {"lattice_angstrom": [[12.492, 0.04, 0.109], [0.04, 12.349, -0.596], [0.109, -0.596, 12.12]], "sites_fractional": [["O", 0.4908, 0.1226, 0.5703], ["O", 0.4712, 0.0665, 0.7681], ["O", 0.8946, 0.7345, 0.1855], ["O", 0.8203, 0.2685, 0.6264], ["Si", 0.1563, 0.5548, 0.8817], ["Si", 0.667, 0.7959, 0.3693], ["Si", 0.866, 0.375, 0.5736], ["Si", 0.9649, 0.2809, 0.3396], ["O", 0.4715, 0.2655, 0.4308], ["O", 0.1206, 0.4592, 0.7897], ["O", 0.356, 0.7906, 0.3397], ["Si", 0.6474, 0.7388, 0.9977], ["O", 0.7317, 0.8379, 0.4772], ["O", 0.9654, 0.3238, 0.834], ["Si", 0.8766, 0.9872, 0.6771], ["Si", 0.0745, 0.7856, 0.9053], ["Si", 0.4677, 0.557, 0.4995], ["O", 0.487, 0.6677, 0.2104], ["O", 0.2776, 0.7567, 0.6963], ["Si", 0.791, 0.6572, 0.187], ["O", 0.2622, 0.1838, 0.2373], ["Si", 0.4302, 0.6893, 0.0972], ["O", 0.5197, 0.7384, 0.0214], ["Si", 0.7333, 0.1737, 0.6094], ["O", 0.472, 0.9265, 0.2205], ["O", 0.5526, 0.0788, 0.3533], ["Si", 0.3647, 0.3356, 0.4726], ["O", 0.8764, 0.3756, 0.0365], ["O", 0.7249, 0.6923, 0.3019], ["O", 0.6645, 0.8956, 0.2914], ["O", 0.6442, 0.1808, 0.7089], ["O", 0.1009, 0.8426, 0.7892], ["O", 0.6251, 0.5543, 0.6972], ["Si", 0.214, 0.3057, 0.2725], ["O", 0.5971, 0.5475, 0.4896], ["O", 0.4993, 0.5237, 0.8676], ["O", 0.2594, 0.2279, 0.7665], ["O", 0.4078, 0.9399, 0.9101], ["O", 0.9108, 0.1733, 0.962], ["Si", 0.0116, 0.0372, 0.3138], ["Si", 0.7055, 0.9897, 0.0407], ["Si", 0.8215, 0.7748, 0.5455], ["O", 0.6365, 0.0347, 0.149], ["Zn", 0.9329, 0.8664, 0.1041], ["O", 0.6792, 0.8654, 0.0022], ["O", 0.4358, 0.6624, 0.5812], ["O", 0.0235, 0.4736, 0.1626], ["O", 0.8194, 0.5296, 0.1905], ["Si", 0.6909, 0.5592, 0.5815], ["O", 0.9235, 0.747, 0.4664], ["Si", 0.3604, 0.2774, 0.8399], ["Si", 0.9567, 0.2949, 0.9599], ["Zn", 0.368, 0.0859, 0.9851], ["O", 0.4203, 0.5872, 0.383], ["O", 0.1565, 0.5056, 0.0027], ["O", 0.156, 0.8936, 0.5867], ["O", 0.4706, 0.6978, 0.7867], ["O", 0.9931, 0.0224, 0.6345], ["Si", 0.1984, 0.8634, 0.7064], ["Si", 0.3575, 0.8727, 0.2437], ["O", 0.0951, 0.2858, 0.6552], ["Si", 0.2252, 0.0606, 0.1993], ["O", 0.9435, 0.1503, 0.3363], ["Si", 0.4516, 0.7001, 0.3376], ["O", 0.1679, 0.8085, 0.9924], ["O", 0.1837, 0.103, 0.5874], ["O", 0.3426, 0.7908, 0.1274], ["O", 0.9279, 0.3387, 0.4584], ["Si", 0.4025, 0.959, 0.7784], ["O", 0.0975, 0.057, 0.2158], ["O", 0.3374, 0.4002, 0.8923], ["O", 0.0925, 0.2982, 0.3205], ["Si", 0.2095, 0.2237, 0.6434], ["Si", 0.4067, 0.7434, 0.6868], ["O", 0.8508, 0.8597, 0.6513], ["O", 0.7066, 0.074, 0.9442], ["Si", 0.0995, 0.0062, 0.5572], ["O", 0.6702, 0.1907, 0.4949], ["O", 0.2805, 0.5889, 0.8568], ["O", 0.4588, 0.2734, 0.7484], ["O", 0.3788, 0.5801, 0.0401], ["Si", 0.5464, 0.1658, 0.461], ["Si", 0.5661, 0.6125, 0.8056], ["Zn", 0.2946, 0.874, 0.9885], ["Si", 0.1212, 0.4178, 0.086], ["Si", 0.0328, 0.3769, 0.7373], ["Si", 0.376, 0.5232, 0.9125], ["O", 0.3876, 0.2173, 0.9451], ["O", 0.0669, 0.0049, 0.4274], ["O", 0.4526, 0.8663, 0.6881], ["O", 0.0744, 0.6531, 0.8729], ["Si", 0.5819, 0.9861, 0.2564], ["O", 0.074, 0.308, 0.0166], ["O", 0.7148, 0.6766, 0.0839], ["Si", 0.9013, 0.4296, 0.1615], ["O", 0.2928, 0.3585, 0.3671], ["O", 0.8709, 0.0158, 0.8105], ["O", 0.4086, 0.4495, 0.5323], ["O", 0.2742, 0.9654, 0.755], ["O", 0.8956, 0.3358, 0.2468], ["Si", 0.5168, 0.1616, 0.6995], ["O", 0.9477, 0.4338, 0.6618], ["O", 0.9618, 0.8271, 0.9566], ["O", 0.7601, 0.669, 0.5853], ["O", 0.7689, 0.4562, 0.5547], ["Zn", 0.9306, 0.8002, 0.3326], ["O", 0.2919, 0.2779, 0.5602], ["O", 0.2701, 0.0232, 0.0768], ["Si", 0.8397, 0.0683, 0.932], ["O", 0.7916, 0.0573, 0.6122], ["O", 0.6606, 0.6742, 0.8764], ["O", 0.2129, 0.3785, 0.1673], ["O", 0.5479, 0.7618, 0.4038], ["O", 0.9442, 0.9328, 0.2626], ["O", 0.2714, 0.9675, 0.2741], ["O", 0.8395, 0.9969, 0.0456]]}, "run_times": ["r²SCAN and HSE06 on the channel's crystal in our DFT code (8 atoms): 85 s on 16 vCPUs (Intel Xeon).", "melt, quench and vibrations of the glass with PET-MAD, 6 runs (116 atoms): 1,247 to 2,965 s each on 4 vCPUs (AMD EPYC, Intel Xeon).", "r²SCAN relaxation of the glass in our DFT code, 6 runs (116 atoms): 167 to 259 s each on 16 vCPUs (AMD EPYC, Intel Xeon).", "levels of the glass in our DFT code, once with HSE06 and twice with dielectric-dependent PBE0, 6 runs (116 atoms): 216 to 389 s each on 16 vCPUs (AMD EPYC, Intel Xeon).", "melt and quench of the insulator on the channel with PET-MAD, 10 runs (248 atoms): 866 to 2,378 s each on 16 vCPUs (AMD EPYC, Intel Xeon).", "r²SCAN relaxation of the stack in our DFT code, 10 runs (248 atoms): 156 to 440 s each on 16 vCPUs (AMD EPYC, Intel Xeon)."]}